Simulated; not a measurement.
{"formula": "PdSe", "space_group": "P4_2/mbc", "property": "the gap, split-off energies, and Rashba and valley splittings of an insulator", "method": {"name": "a study of the band edges with spin–orbit coupling, starting from the crystal as relaxed in r²SCAN", "program": "dft", "settings": {"functional": "r2SCAN"}, "run_in": "r²SCAN with spin–orbit coupling", "as_run": ["The DFT code calculated the crystal again in r²SCAN with spin–orbit coupling, self-consistently and with no atom moved."], "in_general": "The DFT code finds the band edges self-consistently with spin–orbit coupling, on the ground state's structure. A Rashba or other linear coefficient is half the slope at which the spins' branches part, from where time reversal joins them. In r²SCAN, split-off energies lie typically 5% under the measurements in Carrier and Wei (arXiv:cond-mat/0403409). One giant Rashba splitting matches Sakano's photoemission (arXiv:1205.3005). The gaps are too narrow. The DFT code gives the levels and spins. Our own scripts take their differences and slopes, and take the crystal field out of a split-off energy by Hopfield's model."}, "notes": ["The DFT code calculated the crystal again in r²SCAN with spin–orbit coupling, self-consistently and with no atom moved.", "The crystal has an inversion, which with time reversal keeps every level twofold, so no band's spins are split."], "values": {"band_gap_with_spin–orbit_coupling_in_r²SCAN_in_eV": 0.32, "split-off_energy_of_the_valence_edge_in_r²SCAN_in_eV": null, "spin_splitting_at_the_valence_edge_in_r²SCAN_in_meV": 0, "linear_coefficient_of_the_valence_edge's_spin_splitting_in_r²SCAN_in_eV_Å": 0, "share_of_Rashba's_pattern_in_the_valence_edge's_spins_in_r²SCAN_in_%": 0, "share_of_the_valence_edge's_spins_on_one_axis_in_r²SCAN_in_%": null, "overall_share_of_the_valence_edge's_spins_on_one_axis_in_r²SCAN_in_%": null, "split-off_energy_of_the_conduction_edge_in_r²SCAN_in_eV": null, "spin_splitting_at_the_conduction_edge_in_r²SCAN_in_meV": 0, "linear_coefficient_of_the_conduction_edge's_spin_splitting_in_r²SCAN_in_eV_Å": 0, "share_of_Rashba's_pattern_in_the_conduction_edge's_spins_in_r²SCAN_in_%": 0, "share_of_the_conduction_edge's_spins_on_one_axis_in_r²SCAN_in_%": null, "overall_share_of_the_conduction_edge's_spins_on_one_axis_in_r²SCAN_in_%": null, "valley_splitting_of_the_valence_edge_in_r²SCAN_in_meV": 0}, "structure": {"cell": {"a": 11.688, "c": 7.057}, "sites": [["Pd", "8g", 0.1128, 0.6128, 0.25], ["Pd", "8h", 0.0448, 0.1303, 0], ["Pd", "8h", 0.2314, 0.3578, 0], ["Se", "8g", 0.4036, 0.9036, 0.25], ["Se", "16i", 0.1103, 0.823, 0.2245]], "relaxed_in": "r²SCAN", "starting_structure": "a measured one from the Crystallography Open Database"}, "notes_on_the_results": {"notes": ["Band gap with the coupling: 0.32 eV, indirect, from Γ to a point near k = (0.44, 0, 0.5), against 0.35 eV without it. Here k is in the reciprocal axes of the conventional cell.", "Without the coupling, neither edge is a threefold level that lies clear of the other bands, so no split-off energy is given."]}, "run_times": {"this_calculation": ["r²SCAN+SOC single point with band energies (48 atoms, 16 k-points, with a search for the band edges over many further k-points): 3.4 min on 16 vCPUs (AMD EPYC)."]}}